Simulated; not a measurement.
{"formula": "LiCeO2", "space_group": "P2_1/c", "property": "surface energy and band edges", "of": {"face": "(1 0 2)", "termination": "CeO, with O at 0.14 Å beneath it as cut"}, "method": {"name": "r²SCAN+U (U = 1 eV on Ce) on a slab", "program": "dft"}, "notes": ["The cut breaks 13.9 Ce–O (2.43 to 2.55 Å) and 4.6 Li–O (2.11 Å) bonds per nm², for the two new faces together.", "The slab is bare and stoichiometric. A learned potential (PET-OMat) chose its cut and starting positions, from which r²SCAN+U relaxed it, with its middle held.", "The remaining notes are on the crystal's structure and ground state.", "In our tests on UO₂, CeO₂ and CeF₃, the gap in r²SCAN+U was about 1 to 3 eV too narrow (against the measured gaps in Chen and Kaltsoyannis, J. Phys. Chem. C 126, 11426, 2022; Lukens et al., Chemical Science, 2023; and Itoh et al., Journal of Luminescence, 2009).", "r²SCAN+U can choose the wrong magnetic order, or give one to a crystal that really has none."], "caution": "Some of these results are doubtful; see the notes after them.", "structure": {"cell": {"a": 5.815, "b": 6.126, "c": 5.837, "beta": 102.11}, "sites": [["Li", "4e", 0.1671, 0.1404, 0.1897], ["Ce", "4e", 0.2969, 0.5714, 0.1942], ["O", "4e", 0.0725, 0.6316, 0.7996], ["O", "4e", 0.4095, 0.2409, 0.9853]], "relaxed_in": "r²SCAN+U (U = 1 eV on Ce)", "starting_structure": "a calculated one from the Materials Project", "slab": {"atoms": 80, "thickness_A": 11.8, "surface_cell": {"a": 6.13, "b": 14.06, "gamma": 90.0}}}, "values": {"surface_energy_J_per_m2": null, "ionisation_energy_eV": null, "electron_affinity_eV": null}, "ground_state": {"method": "r²SCAN+U", "program": "dft", "energy_above_hull_meV_per_atom": 12, "magnetic_order": "ferromagnetic", "kind_of_order_is_decided_in_this_method": false}, "notes_on_the_results": {"notes": ["The slab, or the cell that it's set against, may not have kept the crystal's state of spins and orbitals. So its figures are unreliable, and none is given as a value.", "In the slab, the orbitals that have a U started from the crystal's own filling. The free atoms were slightly shaken. Some or all of the outer Ce ions ended in another filling than the crystal's. The outer ions' other fillings weren't searched, and one may lie lower.", "The remaining notes are on the crystal's structure and ground state.", "The magnetic order is undecided, since the lowest states are too close to rank with confidence.", "The gap depends on the order: in r²SCAN+U and on the same k-points, another state, with opposed spins and no net moment, has a gap that is 0.12 eV wider."], "on_the_method": {"known_error": "None applies, since it gives no value."}}, "run_times": {"this_property": ["The learned potential PET-OMat, first guess at the structure, which DFT may not use (16 atoms): 10 s on 4 vCPUs (Intel Xeon).", "The learned potential PET-OMat, screening and relaxations of candidate slabs, 3 runs (at most 96 atoms): from 65 s (1 face) to 5.8 min (14 faces) on 16 vCPUs, summing to 8.5 min.", "r²SCAN+U relaxation in a fixed cell, with its SCF unconverged, 4 runs (spin-polarised, cell with vacuum): from 5.2 min (32 atoms, 9 k-points) to 50 min (80 atoms, 6 k-points) on 16 vCPUs, summing to 90 min.", "r²SCAN+U relaxation in a fixed cell, with its SCF unconverged (48 atoms, 9 k-points, spin-polarised, cell with vacuum): 3.0 h on 32 vCPUs (Intel Xeon).", "r²SCAN+U relaxation in a fixed cell, 4 runs (spin-polarised): from 5.8 min (16 atoms, 88 k-points, 5 steps) to 47 min (32 atoms, 49 k-points, cell with vacuum, 4 steps) on 16 vCPUs, summing to 90 min.", "r²SCAN+U relaxation in a fixed cell (80 atoms, 6 k-points, spin-polarised, cell with vacuum, 8 steps): 3.3 h on 32 vCPUs (Intel Xeon).", "r²SCAN+U single point (16 atoms, 4×4×4 k-mesh, spin-polarised): 2.5 min on 4 vCPUs (Intel Xeon).", "r²SCAN+U single point, 5 runs (spin-polarised): from 35 s (16 atoms, 88 k-points) to 38 min (32 atoms, 100 k-points, cell with vacuum) on 16 vCPUs (Intel Xeon), summing to 70 min.", "r²SCAN+U relaxation in a fixed cell, unfinished (128 atoms, 8 k-points, spin-polarised, cell with vacuum): 5.0 h on 32 vCPUs (Intel Xeon).", "r²SCAN+U single point with band energies (16 atoms, 40 k-points, bands at 1 k-point, spin-polarised): 90 s on 4 vCPUs (Intel Xeon).", "HSE06 single point with band energies (16 atoms, 40 k-points, bands at 3 k-points, spin-polarised): 6.5 min on 16 vCPUs (Intel Xeon).", "Together these used 430 vCPU-hours.", "These runs were for 3 cuts of its faces together."]}}